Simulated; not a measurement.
{"formula": "SrPd2P2", "space_group": "I4/mmm", "property": "relaxed structure and formation energy", "method": {"name": "r²SCAN", "program": "dft", "known_error": "On compounds other than oxides and halides in our tests, it missed measured formation enthalpies by 0.06 eV per atom and volumes by 1.6% on average. Its competing phases and elements may have used any of our builds. Put on one zero, their energies agreed within 0.13 meV per atom in nine of ten, but about one magnetic run in fifty ended in another state."}, "notes": ["A learned potential took the relaxation's first steps, and DFT finished it. No distortion of lower symmetry was looked for, except any that an order of spins or orbitals brings, so the crystal may be unstable against one.", "The hull is built from a list of measured and predicted phases of these elements, in the same method. Most of those were relaxed by a learned potential and then loosely by DFT, which in a few left the potential's cell as it was.", "In our tests the cohesive energies of 22 transition metals missed by 0.4 eV per atom on average, and a compound carries its elements' errors in proportion.", "The states at the Fermi level are averaged over about 0.1 eV.", "The formation energy is relative to fcc Sr (ferromagnetic in r²SCAN, unlike the real metal; the moments lower that metal by about 8 meV per Sr atom), fcc Pd (ferromagnetic in r²SCAN, unlike the real metal; the moments lower that metal by about 10 meV per Pd atom) and black P (measured enthalpies usually start from red P or else from white P, which lies higher)."], "values": {"formation_energy_eV_per_atom": -0.906, "energy_above_hull_meV_per_atom": 6, "cohesive_energy_eV_per_atom": 4.26, "band_gap_eV": 0.0, "states_at_fermi_level_per_eV_per_atom": 0.36, "unenhanced_sommerfeld_coefficient_mJ_per_K2_per_mol_of_atoms": 0.85, "density_g_per_cm3": 6.82, "volume_Å3_per_atom": 17.64, "magnetic_order": "none", "dimensions_of_bonding": 3, "is_polar": false, "nearest_neighbours_Å": {"P–P": 2.22, "Pd–P": 2.51, "Sr–P": 3.2}, "neighbours": {"Sr": "8 P at 3.20 Å and 8 Pd at 3.24 Å [2 more P at 3.77 Å]", "Pd": "4 P at 2.51 Å, 4 Pd at 3.00 Å and 4 Sr at 3.24 Å [PdP₄ tetrahedron, angles 106 to 116°]", "P": "1 P at 2.22 Å, 4 Pd at 2.51 Å and 4 Sr at 3.20 Å"}, "lowest_mixture_of_other_formulas": [{"formula": "Sr2Pd4P3", "space_group": "I-4m2", "share_of_atoms": 0.45, "formation_energy_eV_per_atom": -0.967, "structure_is_by_analogy": true}, {"formula": "Sr2Pd3P3", "space_group": "Immm", "share_of_atoms": 0.4, "formation_energy_eV_per_atom": -1.006, "structure_is_from": "the Materials Project"}, {"formula": "PdP2", "space_group": "C2/c", "share_of_atoms": 0.15, "formation_energy_eV_per_atom": -0.497, "structure_is_from": "the Materials Project"}], "energy_above_that_mixture_meV_per_atom": 6}, "measured": ["Measured at an unlisted temperature: a = 4.241 Å and c = 9.719 Å (Jeitschko and Hofmann, Journal of the Less-Common Metals 95, 317, 1983; COD 1538576). The relaxed volume is 0.9% larger. In the measured cell, the relaxed fractional coordinates put every atom within 0.01 Å of its measured place.", "The measured Debye temperature is 302 K, by low-temperature heat capacity, on a single crystal (Blawat et al., Physical Review Materials, 2020).", "The measured electron–phonon coupling is 0.42, by McMillan's formula, from the critical temperature, on a single crystal (Blawat et al., Physical Review Materials, 2020).", "The measured superconducting critical temperature is 0.7 K, by heat capacity, on a single crystal (Blawat et al., Physical Review Materials, 2020).", "The measured Sommerfeld coefficient is 6.13 mJ/K² per mole of formula units, by low-temperature heat capacity, on a single crystal (Blawat et al., Physical Review Materials, 2020).", "Measured: Sommerfeld coefficient 1.23 mJ/(K² mol of atoms) (by low-temperature heat capacity, on a single crystal).", "Measured: band gap 0 eV (ThCr2Si2 type, a metal, no gap).", "Measured: volume 17.48 Å³/atom (diffraction)."], "structure": {"cell": {"a": 4.25, "c": 9.768}, "sites": [["Sr", "2a", 0, 0, 0], ["Pd", "4d", 0, 0.5, 0.25], ["P", "4e", 0, 0, 0.3862]], "relaxed_in": "r²SCAN", "before_relaxation": {"source": "a measured one from the Crystallography Open Database", "space_group": "I4/mmm", "cell": {"a": 4.241, "c": 9.719}, "sites": [["Sr", "2a", 0, 0, 0], ["Pd", "4d", 0, 0.5, 0.25], ["P", "4e", 0, 0, 0.386]]}}, "notes_on_the_results": {"notes": ["Through its 8 P, Sr shares faces with 4 Sr, edges with 4 Sr and 8 Pd, and corners with 16 Pd. Through its 4 P, Pd shares edges with 4 Sr and 4 Pd, and corners with 8 Sr and 4 Pd (Pd–P–Pd 116°).", "Learned potentials relaxed some other structures of this formula and put them higher, and DFT didn't calculate them, so one may still be lower. The nearest are in space groups P4/mmm and P4/nmm, and are estimated to lie about 25 and 50 meV per atom higher.", "The relaxed crystal is itself among the listed phases, one from the Materials Project, and the Materials Project or the COD lists a sample in its space group.", "No lower state came from starting with parallel spins."]}, "run_times": {"relaxation_and_ground_state": ["r²SCAN single point, 5 runs (5 atoms): from 3 s (400 k-points, light settings) to 7 s (400 k-points, spin-polarised, light settings) on 4 vCPUs (AMD EPYC), summing to 25 s.", "r²SCAN relaxation (5 atoms, 432 k-points, 5 steps): 9 s on 4 vCPUs (AMD EPYC).", "r²SCAN single point with band energies (5 atoms, 512 k-points, bands at 210 k-points): 8 s on 4 vCPUs (AMD EPYC).", "Together these used 2.8 vCPU-minutes."]}}